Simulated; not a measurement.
{"formula": "Sr2PdBi2", "space_group": "C2/m", "property": "plasma frequency and Fermi velocity", "method": {"name": "r²SCAN+rVV10", "program": "The DFT code and BoltzTraP2 26.3.1", "known_error": "In our tests on 28 metals, its plasma frequencies missed the measured ones by 13% in the median and were mostly too high, most of all in the magnets Fe and FeSn, at 1.7 and 2.6 times the measured."}, "notes": ["BoltzTraP2 interpolated the bands from 614 irreducible k-points. The sums over the Fermi surface are at 300 K, without spin–orbit coupling. The plasma frequency is Drude's, unscreened. All electrons are taken to have one mean free path λ, which isn't calculated. Correlations that make electrons heavier are left out."], "structure": {"cell": {"a": 11.847, "b": 4.802, "c": 12.067, "beta": 118.08}, "sites": [["Sr", "4i", 0.0061, 0, 0.3385], ["Sr", "4i", 0.1802, 0, 0.1172], ["Pd", "4i", 0.2835, 0, 0.6551], ["Bi", "4i", 0.3418, 0, 0.4422], ["Bi", "4i", 0.4761, 0, 0.1284]], "relaxed_in": "r²SCAN+rVV10", "starting_structure": "a calculated one from the Alexandria database"}, "values": {"plasma_frequency_eV": 2.61, "rms_fermi_velocity_1e5_m_per_s": 3.65, "resistivity_times_mean_free_path_1e-16_ohm_m2": 30.6, "lowest_plasma_frequency_eV": 1.99, "highest_plasma_frequency_eV": 2.88, "resistivity_times_mean_free_path_along_best_axis_1e-16_ohm_m2": 25.4, "resistivity_times_mean_free_path_along_worst_axis_1e-16_ohm_m2": 51.7}, "ground_state": {"method": "r²SCAN+rVV10", "program": "dft", "energy_above_hull_meV_per_atom": 41, "magnetic_order": "none"}, "notes_on_the_results": {"notes": ["The plasma frequency is 2.88 eV at 15° from c, 2.85 along b and 1.99 at 15° from the normal to the bc plane, with a root mean square of 2.61. On their own k-mesh, these sums have 0.59 states per eV and atom at the Fermi level.", "The resistivity times λ is 51.7 × 10⁻¹⁶ Ω m² at 11° from the normal to the bc plane and 25.4 across that direction, with a harmonic mean of 30.6."]}, "run_times": {"this_property": ["r²SCAN+rVV10 single point with band energies, 5 runs (10 atoms, 192 k-points): from 15 s (bands at 82 k-points) to 32 s (bands at 320 k-points) on 16 vCPUs (AMD EPYC), summing to 1.8 min.", "BoltzTraP2, band interpolation and Boltzmann transport, 3 runs (10 atoms, 5 bands): from 2 s (82 irreducible k-points) to 4 s (614 irreducible k-points) on 4 vCPUs (AMD EPYC), summing to 9 s.", "Together these used 30 vCPU-minutes."]}}